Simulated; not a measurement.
{"formula": "KBO2", "space_group": "R-3c", "property": "relaxed structure and ground state", "method": {"name": "r²SCAN0", "program": "dft", "in_general": "The crystal is relaxed with density functional theory in a plane-wave PAW code, using r²SCAN0, a hybrid of r²SCAN with a quarter of exact exchange, with spin. DFT starts from a learned potential's guess (PET-MAD or PET-OMat) where that lies near the starting structure, and from the starting structure too where the guess goes far. A few collinear magnetic orders are tried wherever a moment survives, and the relaxation keeps the starting symmetry unless such an order lowers it. All this is at 0 K, for perfectly ordered crystals, without zero-point energy, spin–orbit coupling, a Hubbard U or long-range dispersion forces. Here r²SCAN relaxes each crystal first and searches its magnetic orders. r²SCAN0 then relaxes it again on a coarser k-mesh, and its energy is corrected to the usual mesh by the change that r²SCAN shows between the two. In HSE06, where we tested it, that leaves an error of about 2 meV per atom in an insulator, and up to 20 in a metal. Where both functionals give a crystal no moments and a gap of over 0.15 eV, and r²SCAN shows that the coarser mesh displaces its structure, that is corrected in the same way."}, "values": {"volume_Å3_per_atom": 14.01, "density_g_per_cm3": 2.43, "formation_energy_eV_per_atom": -2.493, "band_gap_eV": 7.01, "least_direct_gap_eV": 7.01, "magnetic_order": "none"}, "structure": {"cell": {"a": 12.699, "c": 7.225}, "sites": [["K", "18e", 0.4389, 0, 0.25], ["B", "18e", 0.1131, 0, 0.25], ["O", "18e", 0.2159, 0, 0.25], ["O", "18e", 0.892, 0, 0.25]], "relaxed_in": "r²SCAN0", "starting_structure": "a measured one from the Crystallography Open Database", "before_relaxation": {"space_group": "R-3c", "cell": {"a": 12.76, "c": 7.34}, "sites": [["K", "18e", 0.4387, 0, 0.25], ["B", "18e", 0.1111, 0, 0.25], ["O", "18e", 0.2157, 0, 0.25], ["O", "18e", 0.8916, 0, 0.25]]}}, "measured": ["Measured at an unlisted temperature: a = 12.760 Å and c = 7.340 Å (Schneider and Carpenter, Acta Crystallographica B 26, 1189, 1970; COD 2106433). The relaxed volume is 2.5% smaller. In the measured cell, the relaxed fractional coordinates put every atom within 0.03 Å of its measured place."], "notes_on_the_results": {"notes": ["Relaxed KBO₂: space group R-3c, 24 atoms in the primitive cell, 14.01 Å³ per atom, 2.43 g/cm³", "Neighbours: K has 7 O at 2.76 to 2.83 Å. B has 3 O (1 at 1.31 and 2 at 1.40 Å). O1 has 1 B at 1.31 Å and 5 K (2 at 2.78, 2 at 2.80 and 1 at 2.83 Å). O2 has 2 B at 1.40 Å (125° apart) and 2 K at 2.76 Å. The shortest K–B distance is 3.09 Å and K–K 3.35 Å.", "Formation energy: −2.493 eV per atom, from bcc K (space group Im-3m), α-rhombohedral B (space group R-3m) and O₂ molecules.", "Magnetism: no moments.", "r²SCAN had relaxed the crystal to 14.17 Å³ per atom.", "Band gap (r²SCAN0): 7.01 eV, direct, at Γ. On this structure r²SCAN's gap is 4.83 eV, and direct."]}, "run_times": {"this_calculation": ["r²SCAN single point, 4 runs (24 atoms): from 7 s (3×3×3 k-mesh) to 16 s (5×5×5 k-mesh) on 4 vCPUs (AMD EPYC), summing to 53 s.", "r²SCAN relaxation (24 atoms, 28 k-points, 5 steps): 17 s on 4 vCPUs (AMD EPYC).", "r²SCAN0 relaxation (24 atoms, 3×3×3 k-mesh, 6 steps): 40 s on 16 vCPUs (AMD EPYC).", "r²SCAN single point with band energies (24 atoms, 28 k-points, bands at 44 k-points): 7 s on 16 vCPUs (Intel Xeon).", "r²SCAN single point with band energies (24 atoms, 28 k-points, bands at 3 k-points): 8 s on 4 vCPUs (AMD EPYC).", "r²SCAN0 single point with band energies (24 atoms, 3×3×3 k-mesh, bands at 1 k-point): 19 s on 16 vCPUs (AMD EPYC).", "Together these used 23 vCPU-minutes."]}}